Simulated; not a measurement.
{"formula": "NbPt3", "space_group": "P2_1/m", "property": "the formation energy and the cohesive energy", "method": {"name": "the RPA on formation and cohesion, starting from the crystal as relaxed in r²SCAN", "program": "VASP 6.6.1", "as_run": ["VASP calculated the energy by the RPA, with exact exchange, on r²SCAN's orbitals, for the structure that r²SCAN relaxed, and moved no atom."], "by_quantity": ["formation energy, cohesive energy: RPA"], "in_general": "Exact exchange plus correlation in the random-phase approximation (RPA), on r²SCAN's orbitals, for the relaxed crystal, its elements and most free atoms, without vibrations. It takes metals and magnets. In our tests it missed 41 measured formation enthalpies by 0.05 eV per atom on average, and r²SCAN by 0.07. Twelve light insulators' cohesive energies were 0.1 to 0.4 eV per atom below the measurements in Goldzak et al. (2022). VASP gives the exchange and correlation energies. In a second check, our DFT code repeats them for the crystal and most elements, but no free atom. Our own scripts combine and extrapolate runs with several cutoffs, k-meshes, boxes and frozen cores.", "caveats": ["The error is judged from the changes with the k-mesh and from tests against a second program. The cohesive energy's error also has an allowance for the free atoms, which is largest, and partly a guess, for an open d shell. Both errors leave out the RPA's own error.", "The RPA's orbitals, r²SCAN's and not PBEsol's, were chosen here partly because they matched measured energies and volumes slightly better, in tests that may have included this crystal."]}, "notes": ["VASP calculated the energy by the RPA, with exact exchange, on r²SCAN's orbitals, for the structure that r²SCAN relaxed, and moved no atom.", "The error is judged from the changes with the k-mesh and from tests against a second program. The cohesive energy's error also has an allowance for the free atoms, which is largest, and partly a guess, for an open d shell. Both errors leave out the RPA's own error. Between two forms of one formula the elements cancel, which usually leaves an error of 0.01 to 0.025 eV per atom. The calculations went as far as 24 k-points for NbPt₃, with reduced cutoffs on the finest mesh."], "structure": {"cell": {"a": 4.897, "b": 5.568, "c": 9.343, "beta": 100.69}, "sites": [["Nb", "2e", 0.1199, 0.25, 0.3779], ["Nb", "2e", 0.287, 0.25, 0.8725], ["Pt", "2e", 0.7076, 0.25, 0.1283], ["Pt", "2e", 0.8919, 0.25, 0.6246], ["Pt", "4f", 0.2085, 0.0015, 0.1226], ["Pt", "4f", 0.381, 0.501, 0.6259]], "relaxed_in": "r²SCAN", "starting_structure": "a calculated one from the Materials Project"}, "values": {"formation_energy_by_the_RPA_in_eV_per_atom": -0.72, "cohesive_energy_by_the_RPA_in_eV_per_atom": 6.65}, "notes_on_the_results": {"notes": ["Formation energy by the RPA: −0.72 ± 0.03 eV per atom, from bcc Nb (space group Im-3m) and fcc Pt (space group Fm-3m), whose energies were found beforehand. Solid Nb and Pt are as r²SCAN+rVV10 relaxed them.", "r²SCAN itself gives a formation energy of −0.724 eV per atom.", "Cohesive energy by the RPA: 6.65 ± 0.21 eV per atom, from free atoms, without zero-point motion. For comparison, it gives 7.0 ± 0.3 for bcc Nb and 5.6 ± 0.3 for fcc Pt, in eV per atom.", "r²SCAN itself gives a cohesive energy of 6.59 eV per atom. On the same structure as the RPA, exact exchange alone gives 1.5 eV per atom. All of these leave out spin–orbit coupling, which lowers a free atom of Pt, whose shell is open. That alone would make a measured cohesive energy lower, by up to about 0.42 eV per atom."], "on_the_method": {"uncertainty_of_the_calculation": {"formation energy": "0.03 eV per atom", "cohesive energy": "0.21 eV per atom"}}}, "run_times": {"this_calculation": ["Choice of k-meshes: 1 s on 4 vCPUs (AMD EPYC).", "VASP, r²SCAN ground state (16 atoms, 864 k-points): 38 min on 16 vCPUs (AMD EPYC).", "VASP, RPA@r²SCAN total energy with its ground state (16 atoms, 4 k-points, 460 eV cutoff, all bands, 307 eV response cutoff): 3.8 h on 32 vCPUs (AMD EPYC).", "VASP, RPA@r²SCAN total energy at reduced cutoffs with its ground state, 3 runs (16 atoms, 380 eV cutoff, bands to 220 eV, 150 eV response cutoff): from 14 min (4 k-points) to 3.7 h (24 k-points) on 32 vCPUs, summing to 4.8 h.", "Together these used 286 vCPU-hours."]}}